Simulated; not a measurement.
{"material": "amorphous Hf₇₀Lu₃₀ oxynitride with 50% N", "nominal_atomic_percent": {"Hf": 28.23, "Lu": 12.1, "N": 29.84, "O": 29.84}, "how_its_cells_were_made": "The learned potential PET-MAD-S 1.6 cooled 6 melts of about 101 atoms (starting temperature 4400 to 4500 K) at 98 to 300 K/ps, with its pressure corrected to DFT's, to 45% of their starting temperature, and then to 300 K in a few ps. VASP, in r²SCAN+rVV10 without spin, then relaxed each glass's atoms and volume at 0 K. Springs kept the hot anions from pairing. So fast a quench leaves more disorder than a real glass has, and the composition may really crystallise or unmix.", "cell": "Number 3 of 6. One cell's values scatter about the glass's.", "atoms_in_the_cell": {"Hf": 29, "Lu": 13, "N": 31, "O": 31}, "structure": {"method": "A learned potential's quench, last relaxed in r²SCAN+rVV10 by our DFT code.", "cubic_cell_side_angstrom": 11.166, "positions_angstrom": {"Hf": [[8.38, 2.18, 4.0], [2.31, 2.88, 6.86], [11.06, 4.06, 5.64], [3.9, 2.83, 9.56], [0.75, 3.63, 10.45], [6.37, 5.3, 4.01], [4.04, 0.1, 6.86], [9.76, 1.73, 0.86], [1.32, 8.87, 4.88], [4.75, 8.31, 5.23], [10.18, 9.11, 7.69], [7.97, 8.09, 4.93], [7.56, 10.12, 11.15], [10.14, 6.85, 10.67], [2.11, 9.06, 7.83], [7.8, 10.99, 6.87], [4.83, 8.3, 2.2], [5.85, 10.93, 4.24], [3.28, 7.61, 10.46], [2.8, 10.64, 2.28], [8.28, 6.2, 7.3], [6.42, 2.22, 1.18], [10.33, 6.57, 3.74], [1.38, 7.49, 1.84], [6.07, 8.73, 8.1], [6.58, 1.25, 9.39], [10.28, 10.45, 2.75], [1.11, 2.88, 2.83], [4.06, 10.76, 10.33]], "Lu": [[9.21, 4.73, 1.71], [3.71, 5.77, 7.75], [6.65, 5.23, 9.85], [5.99, 3.17, 6.57], [0.64, 0.88, 8.66], [0.44, 6.21, 7.86], [2.84, 5.53, 4.42], [9.2, 2.98, 7.94], [3.9, 4.83, 1.18], [0.93, 9.97, 11.04], [0.02, 1.02, 5.53], [8.2, 7.97, 1.84], [4.23, 2.66, 3.7]], "N": [[11.04, 3.32, 1.13], [4.11, 3.67, 7.79], [2.63, 4.23, 2.78], [1.08, 9.5, 2.37], [2.99, 9.26, 5.97], [7.06, 10.35, 9.06], [10.33, 1.29, 3.13], [6.49, 8.88, 3.74], [7.44, 4.49, 8.01], [4.7, 1.34, 5.46], [4.07, 9.79, 3.53], [3.46, 9.49, 0.73], [0.53, 8.27, 6.68], [7.4, 1.69, 7.63], [4.58, 0.99, 8.78], [0.48, 9.83, 8.94], [0.15, 5.38, 9.87], [1.18, 7.04, 3.9], [1.36, 2.73, 4.9], [5.8, 3.09, 10.52], [10.55, 6.72, 1.6], [8.23, 2.76, 1.92], [8.19, 8.87, 6.81], [7.08, 3.54, 4.7], [4.05, 9.17, 9.06], [3.35, 6.93, 1.27], [4.63, 6.81, 3.79], [1.74, 4.97, 6.53], [8.04, 6.13, 3.07], [2.01, 0.57, 6.97], [5.75, 9.99, 6.3]], "O": [[8.39, 10.31, 1.87], [9.57, 2.59, 5.58], [6.35, 8.59, 0.8], [9.51, 6.67, 5.55], [5.71, 0.28, 0.19], [1.18, 7.83, 10.95], [9.77, 7.3, 8.57], [5.52, 3.87, 2.23], [2.29, 7.15, 8.63], [2.73, 3.76, 11.01], [9.85, 0.03, 7.21], [9.99, 4.88, 7.22], [1.91, 2.67, 8.92], [10.59, 4.52, 3.7], [6.92, 6.48, 5.67], [10.63, 11.09, 0.75], [10.37, 2.24, 9.86], [8.46, 5.72, 11.08], [4.52, 4.33, 5.11], [8.0, 1.09, 10.98], [0.16, 2.58, 7.22], [2.58, 1.46, 2.55], [11.1, 10.27, 4.7], [7.75, 0.4, 4.85], [4.48, 6.03, 9.89], [9.01, 8.65, 11.0], [7.01, 7.09, 8.73], [5.72, 1.2, 2.81], [9.48, 8.55, 3.57], [4.83, 7.36, 6.99], [2.21, 0.41, 10.45]]}}, "density": {"method": "The volume that VASP's r²SCAN+rVV10 gave after the learned potential's quench.", "known_error": "It was 4% from the measured density (root mean square) in 45 oxide glasses and dense films.", "g_per_cm3": 10.0}, "thermal_conductivity": {"method": "Calculated by the harmonic theory of Allen and Feldman, in r²SCAN+rVV10 without spin, by our plane-wave PAW DFT code. That relaxed the cell's atoms again at its volume, to 0.003 eV/Å, and found its force constants by perturbation theory, at 500 eV and Γ. They were interpolated to 4×4×4 wavevectors, with the long-ranged forces of the Born charges. A mode's diffusivity sums its couplings to the others by the heat flux, and we gave that sum's delta function a Gaussian's standard deviation of 1 meV, which is four spacings of the lower half of the modes. The modes have Bose–Einstein statistics, and the structure is frozen at every temperature. Anharmonicity, the long free paths of sound waves, any electrons' heat and a film's interfaces are left out.", "known_error": "It usually reads low, and it failed its check on films. For about 55 bulk oxide glasses at room temperature, it gave a median 0.8 of the measured value, and 0.65 to 1.1 for eight in ten. About a quarter of those were measured as diffusivities, which we multiplied by our own heat capacities. For 19 oxide and nitride films the median was 0.8 too, but that range was 0.5 to 1.6, and it predicted the changes between one laboratory's films no better than assuming none. In–Zn and In–Ga–Zn oxides read 0.45 to 0.75, and no oxide of Hf or Zr could be checked. Other temperatures are nearly unchecked, and the cold values can be much lower still, as Si₃N₄'s was at 100 K.", "cautions": ["Some of these results are doubtful; see the notes after them."], "at_300_k_w_per_m_k": 0.765, "along_x_y_and_z_at_300_k_w_per_m_k": [0.731, 0.758, 0.806], "by_temperature_w_per_m_k": {"100 K": 0.401, "150 K": 0.533, "200 K": 0.635, "250 K": 0.71, "300 K": 0.765, "400 K": 0.834, "500 K": 0.872, "600 K": 0.895}, "notes_on_the_results": {"cautions": ["In this cell, the Bragg reflections are near or over our limit for a glass, so there may be some crystalline order."]}}, "dielectric_response": {"method": "Perturbation theory in r²SCAN+rVV10 by our DFT code, on a shifted 2×2×2 mesh, with the ions' part from the harmonic modes at Γ. One soft mode can dominate that part in a cell.", "known_error": "These weren't themselves checked against measurements. In 356 oxide cells both constants were a median 2% above those of a method in VASP, whose static constant erred by about 25% against measured oxides. That one was 1.6 to 1.8 times too high for five of nine films with much La or Zr, and only 0.4 to 0.6 of the four highest measured constants, those of Nb₂O₅, SrTa₂O₆, LaLuO₃ and a bismuth borate.", "electronic_dielectric_constant": 5.83, "static_dielectric_constant": 24.2, "mean_born_charges_e": {"Hf": 4.73, "Lu": 3.67, "N": -3.27, "O": -2.69}}, "notes_on_the_results": {"remarks": ["2 of the 6 melts showed Bragg peaks at first, and ended amorphous only when cooled again, faster."]}, "run_times": ["r²SCAN+rVV10 relaxation, perturbation theory with a field and Allen–Feldman sums in our DFT code (104 atoms): 1,251 s on 16 vCPUs (AMD EPYC)."]}